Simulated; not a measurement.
{"formula": "CsPbF3", "space_group": "Pm-3m", "property": "refractive index and optical absorption", "method": {"name": "r²SCAN with spin–orbit coupling, by independent particles, with the shift that would give HSE06's gap without the coupling, and without excitons, local fields or phonons", "program": "dft", "known_error": "In our tests it missed 15 measured gaps of compounds of Tl, Pb or Bi by 0.4 eV on average, mostly too low, and eight refractive indices were 4% too high."}, "notes": ["Each transition is smeared by 0.1 eV, which limits how well an onset is placed.", "In our tests on five halides of Tl or Pb, HSE06's gap with the coupling was 0.4 to 1.0 eV narrower than the measured one.", "The remaining notes are on the crystal's structure and ground state.", "A real form can lie above another if it is made at high pressure or temperature. DFT can also misrank two forms, as r²SCAN puts rutile above anatase, and hcp Co above bcc.", "Without spin–orbit coupling, the gap in r²SCAN of a halide of Tl or Pb is typically about 10% too narrow.", "With spin–orbit coupling a gap in r²SCAN is usually too narrow, so it needn't be nearer the real one than the gap without."], "caution": "Some of these results are doubtful; see the notes after them.", "structure": {"cell": {"a": 4.832}, "sites": [["Cs", "1a", 0, 0, 0], ["Pb", "1b", 0.5, 0.5, 0.5], ["F", "3c", 0, 0.5, 0.5]], "relaxed_in": "r²SCAN", "starting_structure": "a measured one from the Crystallography Open Database"}, "values": {"refractive_index_at_long_wavelengths": 1.73, "electronic_permittivity": 3.0, "refractive_index_at_589_nm": 1.79, "abbe_number": null, "onset_of_direct_absorption_at_1_per_μm_eV": 2.76, "onset_above_band_gap_eV": 0.07, "onset_of_direct_absorption_at_10_per_μm_eV": 4.35, "direct_absorption_at_589_nm_per_μm": 0, "efficiency_of_an_ideal_solar_cell_0.5_μm_thick_by_direct_absorption_percent": 7.3}, "measured": ["The measured refractive index is 1.599 (Swanson et al., NBS Monograph 25, Section 8, 1970).", "An index that is measured with visible or near-infrared light lies above its long-wavelength limit, and the more so the nearer the light is to the gap."], "ground_state": {"method": "r²SCAN", "program": "dft", "energy_above_hull_meV_per_atom": 13, "magnetic_order": "none"}, "notes_on_the_results": {"notes": ["Every transition is moved up by 0.63 eV, which without the coupling would make the least direct gap 3.81 eV, as in HSE06. The coupling narrows r²SCAN's least direct gap by 1.12 eV, to 2.07 eV, which the shift makes 2.69 eV. It narrows r²SCAN's band gap by 1.12 eV, and the same change turns the 3.81 eV in HSE06 into 2.69 eV.", "Up to 10 eV, the mean ε₂, smoothed, has peaks of 2.7 at 6.0 eV and 1.6 at 7.9 eV.", "The index rises by 0.0645 from 656 to 486 nm, for an Abbe number of 12.3, which doesn't count, since the crystal absorbs at or near those wavelengths.", "Sunlight (AM1.5G) offers 4.1 mA/cm² above the band gap of 2.69 eV, of which a film 500 nm thick on a mirror, with no reflection at its front, absorbs 3.3. With only the radiative loss of a perfect absorber with that gap, a film's efficiency would be 7.3%.", "Without the coupling, by the same functional and shift, absorption would reach 1 per μm at 3.81 eV, which is at its band gap of 3.81 eV; the index at 589 nm would be 1.74; the Abbe number would be 23.8; a film's efficiency would be 0.2%.", "The remaining notes are on the crystal's structure and ground state.", "The crystal lies 13 meV per atom above another structure of this formula, one built by analogy with a form of CsSnF₃, in space group Pnma."]}, "run_times": {"this_property": ["r²SCAN single point (5 atoms, 5×5×5 k-mesh): 4 s on 4 vCPUs (AMD EPYC).", "HSE06 single point with band energies (5 atoms, 54 k-points, bands at 1 k-point): 6 s on 16 vCPUs (AMD EPYC).", "r²SCAN+SOC single point with band energies (5 atoms, 5×5×5 k-mesh, with a search for the band edges over many further k-points): 6 s on 16 vCPUs (AMD EPYC).", "r²SCAN+SOC single point with independent-particle optics (5 atoms, 128 k-points, 27,648-point k-mesh for the optics, 44 empty bands): 6.2 min on 16 vCPUs (AMD EPYC).", "r²SCAN single point with independent-particle optics (5 atoms, 128 k-points, 27,648-point k-mesh for the optics, 22 empty bands): 30 s on 16 vCPUs (AMD EPYC).", "r²SCAN single point with independent-particle optics (5 atoms, 128 k-points, 22 empty bands): 30 s on 4 vCPUs (AMD EPYC).", "Together these used 1.9 vCPU-hours."]}}